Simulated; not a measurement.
{"formula": "Mn2Mo3O8", "space_group": "P6_3mc", "property": "the band gap in LAK, TASK, mTASK or HLE17, semilocal stand-ins for a hybrid", "method": {"name": "a meta-GGA made for gaps, starting from the crystal as relaxed in r²SCAN+U (U = 1.7 eV on Mn and 2.7 eV on Mo)", "program": "VASP 6.6.1", "settings": {"functional": "TASK"}, "run_in": "TASK", "in_general": "Each meta-GGA is self-consistent on the ground state's structure and magnetic order, without spin–orbit coupling. Against measured gaps, our mean signed errors for s–p semiconductors and for insulators over 4.5 eV were: TASK +0.1 and −0.5 eV, mTASK +0.4 and +0.5, LAK −0.2 and −2.4, HLE17 −0.3 and −1.7, and r²SCAN −0.6 and −2.5. All were low for oxides with empty d shells, and TASK averaged −0.7 in oxides and fluorides. VASP gives the levels, and our own scripts find the band edges. Any check in GPAW calls Libxc through a wrapper of our own for LAK and HLE17, and makes some of its PAW files afresh."}, "structure": {"cell": {"a": 5.799, "c": 10.303}, "sites": [["Mn", "2b", "1/3", "2/3", 0], ["Mn", "2b", "1/3", "2/3", 0.4381], ["Mo", "6c", 0.1453, 0.8547, 0.7021], ["O", "2a", 0, 0, 0.0637], ["O", "2b", "1/3", "2/3", 0.8031], ["O", "6c", 0.1644, 0.8356, 0.3159], ["O", "6c", 0.4876, 0.5124, 0.5929]], "relaxed_in": "r²SCAN+U (U = 1.7 eV on Mn and 2.7 eV on Mo)", "starting_structure": "a measured one from the Crystallography Open Database"}, "values": {"band_gap_in_TASK_in_eV": 1.69, "excess_of_the_least_direct_gap_over_the_band_gap_in_TASK_in_eV": 0}, "notes_on_the_results": {"notes": ["Band gap in TASK, by VASP, on the structure and in the magnetic order that r²SCAN+U gave: 1.69 eV, direct, at M.", "Band gap in r²SCAN+U itself, by our DFT code in the ground state: 1.98 eV, direct, at M.", "Moments within atomic spheres in TASK: Mn 4.08 to 4.24 μB (r²SCAN+U has 4.03 to 4.17)."]}, "run_times": {"this_calculation": ["VASP, TASK ground state and band-edge search, including its r²SCAN start (26 atoms, 48 k-points, spin-polarised): 43 min on 16 vCPUs (Intel Xeon)."]}}